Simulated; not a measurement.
{"formula": "AgAlCr4S8", "space_group": "F-43m", "property": "magnetic ground state among collinear orders", "method": {"name": "r²SCAN", "program": "dft", "known_error": "On insulators without a U in our tests, it told rightly whether a magnet has a net moment or is an antiferromagnet in 124 of 135, missed measured ordered moments by 0.4 μB on average, and gave an order to 9 of 22 that really have none. Its competing phases and elements may have used one too. Put on one zero, their energies agreed within 0.13 meV per atom in nine of ten, but about one magnetic run in fifty ended in another state."}, "notes": ["The moments are spins alone, and a site's is that within a sphere whose radius is about 0.4 of its atom's shortest bond.", "A label such as S2 counts that element's sites, in the structure's order."], "caution": "Some of these results are doubtful; see the notes after them.", "structure": {"cell": {"a": 10.09}, "sites": [["Ag", "4a", 0, 0, 0], ["Al", "4c", 0.25, 0.25, 0.25], ["Cr", "16e", 0.628, 0.628, 0.628], ["S", "16e", 0.3816, 0.3816, 0.3816], ["S", "16e", 0.8607, 0.8607, 0.8607]], "relaxed_in": "r²SCAN", "starting_structure": "a calculated one from the Materials Project"}, "values": {"magnetic_order": "antiferromagnetic", "kind_of_order_is_decided_in_this_method": true, "net_moment_μB_per_formula_unit": 0.0, "site_moments_μB": {"Cr": [2.75, -2.75], "S2": [0.1, -0.1]}, "list_of_orders": [{"order": "the ground state's order (spins opposed in none of the Cr–Cr pairs at 3.47 Å, 2/3 at 3.67 Å and 2/3 at 6.18 Å)", "energy_meV_per_magnetic_atom": -3.3}, {"order": "parallel spins", "energy_meV_per_magnetic_atom": 0}, {"order": "spins opposed in half of the Cr–Cr pairs at 3.47 Å, half at 3.67 Å and half at 6.18 Å", "energy_meV_per_magnetic_atom": 34}, {"order": "spins opposed in 2/3 of the Cr–Cr pairs at 3.47 Å, none at 3.67 Å and 2/3 at 6.18 Å", "energy_meV_per_magnetic_atom": 36}]}, "ground_state": {"method": "r²SCAN", "program": "dft", "energy_above_hull_meV_per_atom": 0}, "notes_on_the_results": {"notes": ["By their coarse meshes of k-points, the list's energies can be several meV off.", "Spins are parallel out to 3.48 Å, and opposed in 2/3 of the Cr–Cr pairs at 3.65 Å. The spins form (100) layers 2.6 Å apart, two up and two down.", "This is the lowest state found from seven collinear starts. The list's distances and energies, per Cr, are from rougher runs with fewer k-points, on the structure relaxed from parallel spins. With the two compared states relaxed and with the full k-points, this state lies 4.2 meV per Cr below parallel spins. The list leaves out further states, from +37 up.", "In its magnetic order, a distortion strains the crystal by up to 0.2%, which is averaged out in the structure that is given.", "Without a U, the gap in r²SCAN of a compound with moments on an open d shell can be several times too narrow."]}}